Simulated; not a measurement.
{"material": "amorphous Ti₅₄Ni₄₆", "family": "amorphous metals", "design": {"base": "Ti", "second": "Ni", "second_percent": 46, "third": null, "third_percent": 0, "fourth": null, "fourth_percent": 0}, "nominal_atomic_percent": {"Ni": 46.0, "Ti": 54.0}, "method": "One cell of this glass, which learned potentials quenched from the melt and DFT then relaxed. One cell's values scatter about the glass's. So fast a quench leaves more disorder than a real glass has, and the composition may really crystallise or unmix. VASP then calculated the cells in r²SCAN at one k-point, without spin. A cell counts as relaxed if no force is over 0.15 eV/Å. For the moduli, our DFT code relaxed the atoms of this cell further, to a tolerance of 0.01 eV/Å, in r²SCAN at one k-point, at VASP's volume and with spin treated as in VASP. No atom moved by more than 0.04 Å. Our DFT code then relaxed the atoms again under each of six strains, at ±1%. A cell gives no moduli if an atom then moves by over 0.15 Å. One k-point is coarse for a metal, so a finer mesh could move the moduli either way. The moduli are Voigt's averages, an upper bound. Neighbours are counted within the mean of their solid-angle shells, and their means are over the atoms. The mean bond length averages each kind of bond's median. The formation energy is from the elements' crystals and molecules, whose runs had their own cutoff and k-meshes, with no correction.", "check_against_measurements": {"summary": "Against measurements on amorphous metals, this method's mean error, and its root-mean-square error in a change, were: density 3% high and 9% (31 cases); Young's modulus 9% low and 17% (58 cases, and 2 with no value). Over amorphous materials of all sorts, they were 1% high and 2% for 50 bond lengths, and 1% high and 13% for 53 coordination numbers. No formation energy or thermal conductivity was compared. Magnetisations were compared almost only for alloys rich in Fe, Co and Ni. The spins start parallel, so a dilute alloy can keep a moment here and really be no ferromagnet, as Co₄₅Y₅₅ did, with 0.12 T. Moduli for which DFT relaxed the atoms under strain, as here, weren't compared with measurements. In those that were, a learned potential proposed how the atoms shift, which relaxes them less fully, and so gives stiffer values. So this record's method is probably further below measured moduli, on average, than that comparison shows.", "properties": {"density": {"bar": "missed, with an error in a change of 9%, against a bar of 5.5% and 80% for predicting no change", "least_change_taken_as_resolved": "10%"}, "Young's modulus": {"bar": "unchecked", "least_change_taken_as_resolved": "22%"}}}, "atoms_in_the_cell": {"Ni": 46, "Ti": 54}, "density_g_per_cm3": 6.374, "youngs_modulus_gpa": 109.342, "mean_coordination": 12.32, "mean_bond_length_angstrom": 2.69, "formation_energy_ev_per_atom": -0.276, "bulk_modulus_gpa": 155.603, "shear_modulus_gpa": 39.534, "failures": [], "structure_from_the_learned_potential": {"cubic_cell_side_angstrom": 11.143, "positions_angstrom": {"Ni": [[6.255, 7.185, 3.134], [9.909, 10.68, 7.092], [10.435, 2.198, 1.926], [2.387, 7.925, 8.993], [3.068, 4.476, 7.567], [10.287, 4.038, 8.525], [1.132, 0.854, 3.33], [6.988, 3.653, 5.694], [5.131, 1.535, 1.545], [1.098, 3.858, 1.175], [3.024, 9.075, 6.548], [2.896, 4.303, 4.971], [6.164, 1.619, 7.707], [1.469, 1.088, 9.814], [5.042, 3.711, 8.605], [5.139, 4.009, 1.891], [7.198, 7.435, 7.367], [11.127, 10.153, 4.962], [7.622, 4.586, 3.41], [0.395, 10.166, 8.993], [8.497, 2.333, 9.428], [7.395, 0.637, 2.727], [2.382, 1.85, 5.428], [1.413, 8.216, 4.772], [5.02, 8.86, 1.934], [3.817, 0.64, 10.74], [6.61, 1.02, 5.285], [6.697, 7.897, 0.552], [1.962, 10.112, 11.099], [10.168, 8.702, 1.634], [6.908, 8.947, 9.487], [7.637, 8.458, 4.705], [1.525, 3.63, 9.562], [10.817, 5.349, 10.65], [5.905, 4.345, 10.728], [8.449, 4.646, 10.456], [1.229, 5.961, 4.173], [8.54, 0.83, 0.484], [9.344, 8.271, 6.414], [8.691, 6.808, 2.669], [8.602, 9.535, 11.131], [5.352, 10.792, 8.995], [4.367, 0.901, 4.183], [2.623, 7.954, 1.065], [1.472, 0.154, 7.013], [9.972, 5.314, 4.058]], "Ti": [[7.852, 9.09, 2.357], [3.326, 1.952, 8.43], [0.326, 6.65, 2.019], [9.273, 6.236, 8.342], [2.84, 6.569, 6.2], [5.802, 10.261, 3.843], [4.854, 8.293, 8.018], [7.121, 5.546, 1.29], [2.894, 10.337, 8.786], [9.316, 8.888, 8.786], [6.076, 2.589, 3.565], [2.458, 10.517, 4.694], [0.451, 8.166, 10.546], [7.98, 0.082, 9.305], [0.568, 3.515, 3.824], [3.576, 10.719, 1.898], [3.186, 2.489, 3.076], [7.909, 6.081, 5.386], [0.64, 8.688, 7.084], [7.614, 2.829, 1.112], [1.071, 9.546, 2.33], [10.924, 1.342, 5.424], [10.189, 8.099, 4.121], [4.42, 8.771, 10.646], [5.089, 5.328, 4.094], [1.182, 3.434, 6.833], [4.631, 2.901, 6.056], [9.094, 7.061, 11.143], [9.691, 3.811, 6.161], [6.306, 10.687, 0.528], [5.287, 7.946, 5.406], [7.1, 9.893, 6.935], [1.019, 5.899, 8.519], [1.977, 5.841, 11.099], [10.996, 6.128, 6.113], [10.624, 10.886, 11.089], [9.884, 0.027, 2.652], [3.285, 7.77, 3.382], [8.387, 1.589, 6.79], [7.396, 4.041, 8.185], [8.818, 2.485, 3.928], [5.425, 5.651, 6.952], [3.57, 3.373, 0.069], [5.909, 1.912, 10.131], [10.762, 1.445, 8.333], [6.579, 6.48, 9.623], [2.704, 5.081, 2.513], [3.899, 5.882, 9.347], [1.542, 1.384, 1.016], [4.54, 0.004, 6.559], [8.64, 10.67, 4.872], [9.731, 4.544, 1.761], [4.637, 6.34, 1.064], [10.481, 2.822, 10.742]]}}, "structure_relaxed_by_dft": {"cubic_cell_side_angstrom": 11.125, "positions_angstrom": {"Ni": [[6.239, 7.274, 3.116], [9.891, 10.747, 7.13], [10.336, 2.188, 1.867], [2.656, 7.682, 9.574], [3.127, 4.471, 7.526], [10.258, 4.023, 8.348], [1.085, 0.803, 3.382], [7.067, 3.748, 5.639], [5.019, 1.587, 1.521], [1.072, 3.746, 1.161], [3.031, 9.028, 6.389], [3.118, 4.166, 4.88], [6.205, 1.416, 7.686], [1.536, 1.057, 9.854], [5.032, 3.489, 8.528], [4.828, 4.053, 1.604], [7.258, 7.429, 7.384], [0.004, 10.163, 5.089], [7.81, 4.631, 3.455], [0.355, 10.231, 9.007], [8.479, 2.341, 9.374], [7.12, 0.724, 2.788], [2.464, 1.824, 5.546], [1.315, 8.187, 4.715], [5.009, 8.915, 1.994], [3.839, 0.507, 10.678], [6.638, 1.167, 5.227], [6.722, 7.894, 0.632], [1.938, 10.017, 11.072], [10.163, 8.685, 1.558], [6.911, 8.885, 9.48], [7.575, 8.497, 4.745], [1.466, 3.607, 9.436], [10.76, 5.322, 10.544], [5.962, 4.284, 10.627], [8.426, 4.614, 10.473], [1.34, 5.779, 4.383], [8.494, 0.763, 0.577], [9.406, 8.43, 6.351], [8.594, 6.881, 2.601], [8.547, 9.491, 11.096], [5.386, 10.664, 8.985], [4.474, 0.96, 4.092], [2.547, 7.872, 1.024], [1.501, 0.085, 7.006], [10.028, 5.51, 3.988]], "Ti": [[7.843, 9.222, 2.379], [3.129, 1.942, 8.198], [0.425, 6.649, 2.213], [9.299, 6.195, 8.458], [2.837, 6.529, 6.133], [5.747, 10.179, 4.028], [4.756, 8.112, 8.066], [6.928, 5.418, 1.433], [2.863, 10.19, 8.8], [9.358, 8.829, 8.762], [5.919, 2.945, 3.401], [2.509, 10.539, 4.638], [0.406, 8.082, 10.499], [8.093, 0.077, 9.306], [0.496, 3.535, 3.643], [3.579, 10.742, 1.891], [3.053, 2.425, 3.098], [7.834, 6.146, 5.398], [0.744, 8.677, 7.202], [7.627, 2.798, 1.049], [1.093, 9.517, 2.337], [10.953, 1.433, 5.373], [10.097, 8.282, 4.013], [4.541, 8.893, 10.666], [5.028, 5.529, 4.119], [1.2, 3.753, 6.536], [4.812, 2.843, 6.06], [9.014, 7.006, 0.074], [9.661, 3.915, 5.927], [6.279, 10.729, 0.602], [5.237, 7.924, 5.464], [7.119, 9.857, 6.959], [1.16, 5.942, 8.493], [1.87, 5.695, 0.004], [10.812, 6.377, 6.11], [10.576, 10.808, 11.116], [9.872, 0.05, 2.708], [3.261, 7.807, 3.439], [8.421, 1.652, 6.85], [7.378, 4.038, 8.165], [8.684, 2.415, 3.841], [5.429, 5.623, 6.956], [3.403, 3.01, 11.035], [5.902, 1.827, 10.034], [10.955, 1.52, 8.246], [6.605, 6.486, 9.643], [2.775, 5.061, 2.495], [4.017, 5.496, 9.479], [1.431, 1.292, 1.07], [4.57, 11.037, 6.603], [8.616, 10.758, 4.896], [9.676, 4.578, 1.721], [4.59, 6.513, 1.061], [10.436, 2.792, 10.676]]}}, "run_times": ["tight r²SCAN relaxation in our DFT code, 6 runs (100 atoms): 33 to 100 s each on 16 vCPUs (AMD EPYC, Intel Xeon).", "r²SCAN relaxations in our DFT code at a strain of each sign, 21 runs (100 atoms): 52 to 289 s each on 16 vCPUs (AMD EPYC, Intel Xeon)."]}